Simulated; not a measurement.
{"formula": "Rb3U3NpS8", "space_group": "R-3m", "property": "plasma frequency and Fermi velocity", "method": {"name": "r²SCAN+rVV10", "program": "The DFT code and BoltzTraP2 26.3.1", "known_error": "In our tests on 28 metals, its plasma frequencies missed the measured ones by 13% in the median and were mostly too high, most of all in the magnets Fe and FeSn, at 1.7 and 2.6 times the measured."}, "notes": ["BoltzTraP2 interpolated the bands from 366 irreducible k-points. The sums over the Fermi surface are at 300 K, without spin–orbit coupling. The plasma frequency is Drude's, unscreened. All electrons are taken to have one mean free path λ, which isn't calculated. Correlations that make electrons heavier are left out.", "In reality an actinide's 5f bands are much changed by spin–orbit coupling and by correlation, which are left out, so these figures are only a rough guide wherever those bands reach the Fermi level.", "These are the figures of the magnetic order that is given, and can change much with that order.", "The remaining notes are on the crystal's structure and ground state.", "A partly filled 5f shell has several states in r²SCAN, and a calculation can end in one that is up to 0.1 eV per atom above the lowest, with another gap and another ranking of the magnetic orders.", "The ground state's moments on uranium and neptunium are the spins alone, without the orbital moments that spin–orbit coupling brings. The real moments on uranium and neptunium, and their order, may be quite different, or they may vanish.", "r²SCAN puts the filled 5f levels of uranium and neptunium too high and the empty ones too low, which can close a gap, and then makes its magnetic order unreliable.", "r²SCAN+rVV10 can give a metal moments that are too large, or that the real one lacks, and can choose the wrong order."], "caution": "Some of these results are doubtful; see the notes after them.", "values": {"plasma_frequency_eV": 1.33, "rms_fermi_velocity_1e5_m_per_s": 2.94, "resistivity_times_mean_free_path_1e-16_ohm_m2": 82.7, "lowest_plasma_frequency_eV": 0.1, "highest_plasma_frequency_eV": 1.62, "resistivity_times_mean_free_path_along_best_axis_1e-16_ohm_m2": 55.3, "resistivity_times_mean_free_path_along_worst_axis_1e-16_ohm_m2": null, "spin_polarisation_of_current_percent": 100}, "structure": {"cell": {"a": 8.209, "c": 23.037}, "sites": [["Rb", "9d", 0.5, 0, 0.5], ["U", "9e", 0.5, 0, 0], ["Np", "3a", 0, 0, 0], ["S", "6c", 0, 0, 0.2683], ["S", "18h", 0.1654, 0.8346, 0.6029]], "relaxed_in": "r²SCAN+rVV10", "starting_structure": "a calculated one from the Alexandria database"}, "ground_state": {"method": "r²SCAN+rVV10", "program": "dft", "energy_above_hull_meV_per_atom": 8, "magnetic_order": "ferromagnetic", "kind_of_order_is_decided_in_this_method": false}, "notes_on_the_results": {"notes": ["The plasma frequency is 1.62 eV in the ab plane and 0.10 along c, with a root mean square of 1.33.", "The resistivity times λ is 55.3 × 10⁻¹⁶ Ω m² in the ab plane and 13000 along c, with a harmonic mean of 82.7. A product of over 999 isn't given as a value, since it is only rough, and the k-mesh's noise can make it far too low.", "The mean plasma frequency is 1.33 eV for the majority spin and 0.00 eV for the minority spin, which add in squares. In these sums the two spins have 0.23 and 0.00 states per eV and atom. With one relaxation time, the current's spin polarisation is 100%, in favour of the majority spin.", "A plasma frequency under 0.2 eV may be mostly the k-mesh's noise.", "The remaining notes are on the crystal's structure and ground state.", "The magnetic order is undecided, since the lowest states are too close to rank with confidence.", "Spin–orbit coupling takes the ground state's density of states at the Fermi level from 0.24 to 0.49 per eV per atom."]}, "run_times": {"this_property": ["r²SCAN+rVV10 single point with band energies, 7 runs (15 atoms, 256 k-points, spin-polarised): from 3.8 min (bands at 28 k-points) to 8.3 min (bands at 320 k-points) on 16 vCPUs (Intel Xeon), summing to 38 min.", "BoltzTraP2, band interpolation and Boltzmann transport, 4 runs (15 atoms, 8 bands): from 2 s (28 irreducible k-points) to 3 s (366 irreducible k-points) on 4 vCPUs (AMD EPYC), summing to 9 s.", "Together these used 10 vCPU-hours."]}}